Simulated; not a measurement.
{"formula": "Dy6FeTe2", "space_group": "P-62m", "property": "orbital make-up of the electronic states", "method": {"name": "r²SCAN+rVV10, with Löwdin's projections of the states", "program": "our DFT code", "known_error": "In our tests on 61 crystals, our DFT code and VASP agreed within 0.05 eV on a centre and 1 point on a share nine times in ten, but another choice of orbitals often changes a share by 10 to 60% of itself, and typically moves a centre by 0.1 eV, or by 0.3 for an early metal's d and 0.7 for a metal's p."}, "notes": ["Our DFT code projects the states on free atoms' orbitals, made orthogonal by Löwdin's method, and our own script averages over energy, so counts and shares are approximate.", "A shell's centre is the mean energy of the middle 80% of its filled states, over all its element's atoms, and its marks are the means around their 10% and 90% points. Its count includes its share of the bonds, so a formally empty shell has one too.", "Energies are from the Fermi level, and states are counted down to −12 eV, or −17 for Dy 5d, Te 5s and Te 5p. A shell may have gaps between its marks, so its centre is a mean and needn't be a level. Weight in a distant band can pull a mark far out, and the centre too.", "Densities of states are of both spins, and are converged to about 5%, except beside narrow peaks and in dips. Those at the Fermi level are averaged over about 0.1 eV, so beside a steep edge they take in its tail.", "The rest of the states lies in shells that aren't named, such as most elements' outer s, or in no orbital, as between the atoms. Most metals' empty p shells aren't projected on, so their neighbours' counts and shares take in part of that weight.", "The d shell of Dy is wide enough to take in part of the neighbours' states, so its weight in the filled states and at the Fermi level can be too high.", "These states are calculated without spin–orbit coupling, which would split Te 5p.", "The remaining notes are on the crystal's structure and ground state.", "Dy is calculated as trivalent, with its 4f electrons held in the core, so their moment and levels are left out. Its PAW file is pslibrary's, regenerated with an added f projector that was set by agreement with VASP.", "The ground state's values with spin–orbit coupling are our DFT code's without it, plus the changes that VASP finds in r²SCAN, since our DFT code can't add it with our PAW files that hold 4f electrons in the core.", "r²SCAN+rVV10 can give a metal moments that are too large, or that the real one lacks, and can choose the wrong order."], "values": {"filled_shells": {"Dy 5d": {"electrons_per_atom": 2.2, "centre_eV": -1.7, "lower_mark_eV": -5.4, "upper_mark_eV": -0.3}, "Fe 3d": {"electrons_per_atom": 6.7, "centre_eV": -2.4, "lower_mark_eV": -3.2, "upper_mark_eV": -0.8}, "Te 5s": {"electrons_per_atom": 1.6, "centre_eV": -12.64, "lower_mark_eV": -12.9, "upper_mark_eV": -11.6}, "Te 5p": {"electrons_per_atom": 4.3, "centre_eV": -4.48, "lower_mark_eV": -5.5, "upper_mark_eV": -2.7}}, "states_at_the_fermi_level_per_eV_per_atom": 0.72, "mean_states_per_eV_per_atom_in_ranges_from_the_fermi_level": {"−1.5 to 0 eV": 0.9, "−0.3 to 0 eV": 0.71, "0 to 0.3 eV": 0.75, "0 to 1.5 eV": 0.84}, "shares_at_the_fermi_level_percent": {"Dy 5d": 77, "Fe 3d": 11, "Te 5p": 2, "the rest": 10}, "states_at_the_fermi_level_per_eV_per_atom_of_its_element": {"Dy 5d": 0.83, "Fe 3d": 0.72, "Te 5s": 0.006, "Te 5p": 0.064}}, "structure": {"cell": {"a": 8.253, "c": 3.996}, "sites": [["Dy", "3f", 0.4004, 0, 0], ["Dy", "3g", 0.7622, 0, 0.5], ["Fe", "1a", 0, 0, 0], ["Te", "2d", "1/3", "2/3", 0.5]], "relaxed_in": "r²SCAN+rVV10", "starting_structure": "a measured one from the Crystallography Open Database"}, "ground_state": {"method": "r²SCAN+rVV10", "program": "our DFT code", "energy_above_hull_meV_per_atom": 3, "magnetic_order_without_4f_moments": "ferromagnetic"}, "notes_on_the_results": {"notes": ["Within 1.5 eV of the Fermi level the density of states, per eV and atom and averaged over about 0.1 eV, is highest (1.24) at −1.25 eV. Within 1.5 eV of the Fermi level it is lowest (0.62) at the lower end of that range.", "The remaining notes are on the crystal's structure and ground state.", "Its lanthanide's own metal may have a lower magnetic order or stacking than we have counted, which could raise the energy above the hull slightly."]}, "run_times": {"this_property": ["Our DFT code, r²SCAN+rVV10 single point with density of states (9 atoms, 225 k-points, 1,377-point k-mesh for the density of states, spin-polarised): 1.8 min on 16 vCPUs (Intel Xeon)."]}}